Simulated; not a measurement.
{"formula": "Bi2MnTe4", "space_group": "R-3m", "property": "the optical frequencies, with the atoms that move in each", "method": {"name": "lattice dynamics at Γ, starting from the crystal as relaxed in LDA", "program": "our DFT code", "run_in": "LDA", "as_run": ["Our DFT code calculated the vibrations at Γ by perturbation theory in LDA, for the relaxed crystal, in its magnetic order and averaged over that order's domains."], "in_general": "The harmonic frequencies at the zone centre of the primitive cell are calculated in the ground state's own method and magnetic order, for a metal or an insulator. They leave out the longitudinal shift, anharmonicity and the rest of the zone, so they can't show that a crystal is stable. Against 15 or more crystals' measurements, r²SCAN's and HSE06's highest frequency was typically 2 or 3% off, more if soft. Our DFT code gives the force constants, or VASP the forces on displaced atoms, from which our own scripts take them. The scripts impose the crystal's symmetry and the acoustic sum rule, and find the modes.", "caveats": ["The ground state's runs didn't search the filling of the open d or f shell, so a state of lower energy, perhaps with a gap, may have been missed."]}, "notes": ["Our DFT code calculated the vibrations at Γ by perturbation theory in LDA, for the relaxed crystal, in its magnetic order and averaged over that order's domains."], "structure": {"cell": {"a": 4.228, "c": 39.828}, "sites": [["Bi", "6c", 0, 0, 0.4227], ["Mn", "3a", 0, 0, 0], ["Te", "6c", 0, 0, 0.1337], ["Te", "6c", 0, 0, 0.2975]], "relaxed_in": "LDA", "starting_structure": "a measured one from the Crystallography Open Database"}, "values": {"lowest_optical_vibration_at_Γ_in_cm⁻¹": 33, "highest_vibration_at_Γ_without_the_longitudinal_shift_in_cm⁻¹": 150}, "notes_on_the_results": {"notes": ["Optical vibrations at Γ in cm⁻¹, each with the element that has the largest share of its kinetic energy: 33 (×2, 70% Bi), 51 (54% Bi), 56 (×2, 57% Te), 81 (×2, 91% Te), 82 (80% Te), 98 (×2, 65% Te), 110 (×2, 79% Te), 115 (100% Te), 129 (62% Mn), 132 (×2, 72% Mn), 148 (54% Te), 150 (39% Te).", "Each element's frequency in cm⁻¹, if one of its atoms moved in every primitive cell, all in step, with the other atoms held, as a root mean square over sites and directions: Bi 78, Mn 122 and Te 92. The root mean square of all the frequencies at Γ, with the three acoustic ones as zero, is 94 cm⁻¹."]}, "run_times": {"this_calculation": ["Our DFT code, LDA DFPT Γ-point phonons with their ground state (14 atoms, 288 k-points, spin-polarised): 3.8 h on 16 vCPUs (AMD EPYC)."]}}